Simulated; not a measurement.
{"formula": "Sn4GeTe5", "space_group": "I4", "property": "Seebeck coefficient against doping and temperature", "of": {"carriers": "holes"}, "method": {"name": "Boltzmann equation at a constant relaxation time, on r²SCAN's bands with spin–orbit coupling and without rVV10", "program": "The DFT code and BoltzTraP2 26.3.1", "known_error": "In our tests on 18 doped crystals with gaps under 1 eV in r²SCAN, it missed 76 measured coefficients by 24 μV/K in the median, and nine in ten by under 100."}, "notes": ["BoltzTraP2 interpolated the bands from 683 k-points that symmetry leaves distinct, and misses further points near the edges by about 8 meV.", "The undoped values hang on the gap, and the coefficient above all on the assumption that electrons and holes have the same relaxation time. At 300 K they hold only for a perfect crystal, since a real one's defects can outnumber so few carriers.", "Each mass is that of one parabolic band with as many holes and the same conductivity or Seebeck coefficient. Those are of the holes alone, and count the undoped crystal's own among them.", "The values without an axis are for grains of all orientations side by side.", "While one sign of carrier conducts, the coefficient depends on how the relaxation time changes with energy, and not on its length. The second set of values has scattering in proportion to the density of states, which in doped crystals missed measurements by more, nearly always falling short, and sometimes had the wrong sign.", "Doping only moves the Fermi level in the static crystal's bands, which is crude at 10²¹ per cm³. Phonon drag and polarons are left out, and whether the crystal can be so doped or so heated isn't calculated.", "The remaining notes are on the crystal's structure and ground state.", "The ground state's two gaps alone don't show whether spin–orbit coupling has inverted the bands.", "With spin–orbit coupling a gap in r²SCAN+rVV10 is usually too narrow, unless the bands are inverted, so it needn't be nearer the real one than the gap without."], "caution": "Some of these results are doubtful; see the notes after them.", "values": {"net_doping_per_cm3": [1e+18, 1e+19, 1e+20, 1e+21], "seebeck_coefficient_microvolt_per_K": {"300 K": [374, 201, 98, 32], "600 K": [140, 296, 176, 62], "900 K": [69, 146, 221, 89]}, "seebeck_coefficient_with_scattering_by_density_of_states_microvolt_per_K": {"300 K": [294, 116, 19, 7], "600 K": [123, 186, 65, 15], "900 K": [71, 105, 107, 25]}, "seebeck_coefficient_by_axis_microvolt_per_K": {"a": {"300 K": [378, 204, 98, 29], "600 K": [146, 296, 174, 59], "900 K": [70, 146, 218, 87]}, "c": {"300 K": [348, 186, 102, 41], "600 K": [110, 293, 193, 75], "900 K": [60, 143, 241, 102]}}, "conductivity_over_relaxation_time_1e18_per_ohm_m_s": {"300 K": [0.26, 2.5, 21, 130], "600 K": [0.99, 2.3, 19, 120], "900 K": [4.4, 4.9, 17, 110]}, "conductivity_over_relaxation_time_by_axis_1e18_per_ohm_m_s": {"a": {"300 K": [0.33, 3.2, 28, 160], "600 K": [1.3, 3.0, 24, 150], "900 K": [5.6, 6.2, 21, 140]}, "c": {"300 K": [0.13, 1.1, 8.2, 73], "600 K": [0.45, 1.0, 8.0, 68], "900 K": [2.1, 2.2, 7.7, 63]}}, "undoped_seebeck_coefficient_microvolt_per_K": {"300 K": 71, "600 K": 77, "900 K": 59}, "undoped_seebeck_coefficient_with_scattering_by_density_of_states_microvolt_per_K": {"300 K": 177, "600 K": 85, "900 K": 66}, "undoped_seebeck_coefficient_by_axis_microvolt_per_K": {"a": {"300 K": 81, "600 K": 83, "900 K": 61}, "c": {"300 K": 25, "600 K": 45, "900 K": 50}}, "undoped_conductivity_over_relaxation_time_1e18_per_ohm_m_s": {"300 K": 0.029, "600 K": 0.94, "900 K": 4.4}, "undoped_conductivity_over_relaxation_time_by_axis_1e18_per_ohm_m_s": {"a": {"300 K": 0.037, "600 K": 1.2, "900 K": 5.5}, "c": {"300 K": 0.015, "600 K": 0.43, "900 K": 2.0}}, "undoped_carriers_of_each_sign_per_cm3": {"300 K": 6.2e+16, "600 K": 2.6e+18, "900 K": 1.5e+19}, "fermi_level_below_the_valence_band_top_eV": {"300 K": [-0.04, 0.03, 0.14, 0.37], "600 K": [-0.1, -0.04, 0.11, 0.35], "900 K": [-0.11, -0.08, 0.06, 0.33]}, "conductivity_mass_in_electron_masses": {"300 K": [0.11, 0.11, 0.13, 0.22], "600 K": [0.13, 0.13, 0.15, 0.23], "900 K": [0.16, 0.16, 0.17, 0.25]}, "seebeck_mass_in_electron_masses": {"300 K": [0.41, 0.45, 0.76, 1.1], "600 K": [0.65, 0.68, 0.84, 1.1], "900 K": [0.84, 0.85, 0.92, 1.1]}, "highest_power_factor_over_relaxation_time_1e10_W_per_m_K2_s": {"300 K": 23, "600 K": 68, "900 K": 110}, "doping_at_that_power_factor_per_cm3": {"300 K": 3e+20, "600 K": 3e+20, "900 K": 4e+20}, "seebeck_coefficient_at_that_power_factor_microvolt_per_K": {"300 K": 71, "600 K": 121, "900 K": 144}, "with_a_coefficient_of_at_least_100_microvolt_per_K": {"highest_power_factor_over_relaxation_time_1e10_W_per_m_K2_s": {"300 K": 20}, "doping_at_that_power_factor_per_cm3": {"300 K": 9e+19}, "seebeck_coefficient_at_that_power_factor_microvolt_per_K": {"300 K": 101}}, "gap_of_these_bands_eV": 0.25}, "structure": {"cell": {"a": 9.896, "c": 6.312}, "sites": [["Sn", "8c", 0.0972, 0.3013, 0], ["Ge", "2a", 0, 0, 0.4776], ["Te", "2a", 0, 0, 0.0379], ["Te", "8c", 0.0982, 0.2906, 0.5213]], "relaxed_in": "r²SCAN+rVV10", "starting_structure": "a calculated one from the Alexandria database"}, "ground_state": {"method": "r²SCAN+rVV10", "program": "dft", "energy_above_hull_meV_per_atom": 15, "magnetic_order": "none"}, "notes_on_the_results": {"notes": ["The undoped crystal's own electrons and holes change the coefficient by 10 μV/K or more up to 10¹⁹ per cm³ at 600 K and up to 10²⁰ at 900 K, and the second set's often at heavier doping and lower temperature too. Those values hang on the gap, and on giving electrons and holes the same relaxation time. r²SCAN usually makes a gap too narrow. HSE06 gives these bands a gap of 0.35 eV.", "The bands have a gap of 0.25 eV, against a gap of 0.48 eV without spin–orbit coupling.", "Within 0.3 eV of their top, the valence bands have maxima at a point near k = (0.01, 0.5, 0.46) (8 valleys, in one spin–orbit branch), at a point near k = (0.25, 0.62, 0.01) (4 valleys, in one spin–orbit branch, 0.10 eV lower) and at a point near k = (0.25, 0.62, 0.01) (4 valleys, in one spin–orbit branch, 0.18 eV lower). Here k is in the reciprocal axes of the conventional cell. Valleys with a barrier of under 15 meV between them count as one. Where the coupling parts the spins, a valley that is named for a point may lie beside it.", "The highest power factor is sought among the dopings of 10¹⁷ to 10²¹ per cm³ that give the coefficient the carriers' own sign, and leave the Fermi level within 0.5 eV of the gap. At 300 K its coefficient is under 100 μV/K in size, so the carriers' own conduction of heat would leave a poor thermoelectric.", "The remaining notes are on the crystal's structure and ground state.", "In r²SCAN+rVV10, a gap as narrow as this crystal's is often half the real one, or less."]}, "run_times": {"this_property": ["r²SCAN single point, 2 runs (10 atoms): 8 s (32 k-points) and 20 s (160 k-points) on 4 vCPUs (AMD EPYC).", "r²SCAN single point with band energies (10 atoms, 96 k-points, bands at 63 k-points): 12 s on 16 vCPUs (AMD EPYC).", "r²SCAN single point with band energies, 4 runs (10 atoms, 96 k-points): from 17 s (bands at 8 k-points) to 30 s (bands at 42 k-points) on 4 vCPUs (AMD EPYC), summing to 88 s.", "r²SCAN+SOC single point with band energies, 6 runs (10 atoms, 81 k-points): from 36 s (bands at 28 k-points) to 1.9 min (bands at 132 k-points) on 16 vCPUs (Intel Xeon), summing to 9.5 min.", "BoltzTraP2, band interpolation and Boltzmann transport (10 atoms, 26 bands, 683 irreducible k-points): 22 s on 4 vCPUs (AMD EPYC).", "BoltzTraP2, band interpolation and search for valleys (10 atoms, 26 bands, 683 irreducible k-points): 16 s on 4 vCPUs (AMD EPYC).", "Together these used 2.8 vCPU-hours."]}}